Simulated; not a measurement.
{"material": "amorphous Ta₅₅Al₂₅La₁₃Si₇ oxide", "nominal_atomic_percent": {"Al": 8.1, "La": 4.21, "O": 67.59, "Si": 2.27, "Ta": 17.83}, "how_its_cells_were_made": "The learned potential PET-MAD-S 1.6 cooled 6 melts of about 100 atoms (starting temperature 4100 to 4400 K) at 90 to 97 K/ps, with its pressure corrected to DFT's, to 45% of their starting temperature, and then to 300 K in a few ps. VASP, in r²SCAN+rVV10 without spin, then relaxed each glass's atoms and volume at 0 K. Springs kept the hot anions from pairing. So fast a quench leaves more disorder than a real glass has, and the composition may really crystallise or unmix.", "cell": "Number 6 of 6. One cell's values scatter about the glass's.", "atoms_in_the_cell": {"Al": 8, "La": 4, "O": 69, "Si": 3, "Ta": 18}, "structure": {"method": "A learned potential's quench, last relaxed in r²SCAN+rVV10 by our DFT code.", "cubic_cell_side_angstrom": 10.925, "positions_angstrom": {"Al": [[2.28, 5.12, 1.95], [5.91, 5.27, 8.14], [0.37, 6.94, 8.52], [2.12, 2.09, 4.48], [6.61, 8.46, 7.88], [0.75, 1.5, 8.43], [9.57, 2.46, 10.61], [10.47, 2.27, 4.86]], "La": [[5.11, 1.25, 4.13], [3.44, 7.54, 7.2], [7.8, 4.15, 5.16], [5.08, 9.52, 0.58]], "O": [[9.79, 9.94, 3.08], [5.56, 2.52, 9.96], [3.49, 4.73, 3.11], [3.13, 10.67, 1.14], [5.4, 4.33, 1.16], [5.58, 6.99, 8.1], [5.22, 4.67, 6.46], [10.37, 2.59, 8.99], [10.81, 8.59, 8.48], [2.56, 8.84, 5.36], [10.7, 2.85, 0.93], [2.53, 10.09, 7.53], [1.99, 6.64, 9.09], [1.25, 8.42, 0.4], [10.19, 4.51, 6.69], [10.88, 9.29, 5.68], [0.95, 3.36, 5.06], [6.14, 9.95, 4.07], [0.45, 0.25, 1.24], [4.07, 6.8, 4.8], [10.08, 5.82, 9.09], [7.17, 8.66, 9.7], [6.59, 0.22, 10.44], [0.62, 0.92, 4.65], [5.91, 3.62, 3.83], [6.37, 6.06, 4.25], [9.17, 4.92, 1.76], [9.45, 5.76, 4.36], [4.71, 1.97, 7.42], [8.8, 0.98, 0.11], [7.48, 1.43, 7.89], [4.44, 7.37, 0.22], [0.76, 4.58, 2.5], [1.41, 6.5, 4.28], [2.39, 6.89, 1.93], [7.35, 6.45, 1.48], [1.53, 9.24, 3.02], [5.36, 1.07, 1.77], [7.46, 10.06, 1.59], [0.61, 6.73, 6.81], [5.7, 8.38, 6.1], [2.42, 1.96, 2.74], [5.93, 10.13, 7.95], [3.02, 2.58, 0.06], [3.61, 3.09, 5.15], [9.23, 2.22, 6.09], [3.12, 8.92, 9.69], [2.97, 0.63, 5.16], [7.62, 4.7, 7.64], [8.28, 8.35, 7.18], [8.56, 3.88, 10.17], [1.54, 0.48, 9.68], [2.81, 5.15, 0.24], [10.3, 7.52, 2.28], [2.51, 5.07, 6.42], [2.0, 2.56, 7.74], [8.41, 10.7, 5.68], [9.66, 9.11, 0.29], [6.28, 5.14, 9.92], [4.08, 0.29, 9.5], [0.25, 0.33, 7.22], [7.73, 1.07, 3.18], [4.18, 4.48, 8.68], [9.07, 10.54, 8.71], [9.71, 3.04, 3.49], [6.78, 1.91, 5.52], [4.41, 8.45, 2.99], [7.77, 8.12, 3.7], [7.53, 3.02, 1.37]], "Si": [[10.33, 3.81, 2.18], [7.95, 1.23, 6.35], [2.74, 10.39, 9.13]], "Ta": [[1.5, 10.45, 5.84], [9.76, 9.47, 7.24], [4.38, 3.84, 10.58], [2.62, 7.87, 3.63], [3.54, 3.41, 7.13], [8.84, 6.63, 2.83], [8.31, 9.99, 10.33], [5.75, 0.91, 8.7], [7.22, 4.78, 0.59], [9.34, 4.32, 8.36], [7.14, 1.19, 1.34], [0.8, 5.33, 5.6], [2.66, 7.2, 10.84], [0.12, 9.34, 1.63], [8.06, 10.17, 3.64], [2.1, 1.19, 1.07], [5.78, 7.97, 4.35], [4.69, 4.83, 4.49]]}}, "density": {"method": "The volume that VASP's r²SCAN+rVV10 gave after the learned potential's quench.", "known_error": "It was 4% from the measured density (root mean square) in 45 oxide glasses and dense films.", "g_per_cm3": 6.64}, "thermal_conductivity": {"method": "Calculated by the harmonic theory of Allen and Feldman, in r²SCAN+rVV10 without spin, by our plane-wave PAW DFT code. That relaxed the cell's atoms again at its volume, to 0.003 eV/Å, and found its force constants by perturbation theory, at 500 eV and Γ. They were interpolated to 4×4×4 wavevectors, with the long-ranged forces of the Born charges. A mode's diffusivity sums its couplings to the others by the heat flux, and we gave that sum's delta function a Gaussian's standard deviation of 1.2 meV, which is four spacings of the lower half of the modes. The modes have Bose–Einstein statistics, and the structure is frozen at every temperature. Anharmonicity, the long free paths of sound waves, any electrons' heat and a film's interfaces are left out.", "known_error": "It usually reads low, and it failed its check on films. For about 55 bulk oxide glasses at room temperature, it gave a median 0.8 of the measured value, and 0.65 to 1.1 for eight in ten. About a quarter of those were measured as diffusivities, which we multiplied by our own heat capacities. For 19 oxide and nitride films the median was 0.8 too, but that range was 0.5 to 1.6, and it predicted the changes between one laboratory's films no better than assuming none. In–Zn and In–Ga–Zn oxides read 0.45 to 0.75, and no oxide of Hf or Zr could be checked. Other temperatures are nearly unchecked, and the cold values can be much lower still, as Si₃N₄'s was at 100 K.", "at_300_k_w_per_m_k": 0.742, "along_x_y_and_z_at_300_k_w_per_m_k": [0.742, 0.737, 0.747], "by_temperature_w_per_m_k": {"100 K": 0.37, "150 K": 0.509, "200 K": 0.61, "250 K": 0.686, "300 K": 0.742, "400 K": 0.816, "500 K": 0.86, "600 K": 0.887}}, "dielectric_response": {"method": "Perturbation theory in r²SCAN+rVV10 by our DFT code, on a shifted 2×2×2 mesh, with the ions' part from the harmonic modes at Γ. One soft mode can dominate that part in a cell.", "known_error": "These weren't themselves checked against measurements. In 356 oxide cells both constants were a median 2% above those of a method in VASP, whose static constant erred by about 25% against measured oxides. That one was 1.6 to 1.8 times too high for five of nine films with much La or Zr, and only 0.4 to 0.6 of the four highest measured constants, those of Nb₂O₅, SrTa₂O₆, LaLuO₃ and a bismuth borate.", "electronic_dielectric_constant": 3.93, "static_dielectric_constant": 19.1, "mean_born_charges_e": {"Al": 3.15, "La": 4.23, "O": -2.29, "Si": 3.49, "Ta": 5.84}}, "run_times": ["r²SCAN+rVV10 relaxation, perturbation theory with a field and Allen–Feldman sums in our DFT code (102 atoms): 504 s on 16 vCPUs (AMD EPYC)."]}